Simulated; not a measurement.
{"formula": "Y8IrAu2", "space_group": "C2/m", "property": "Bader charges", "method": {"name": "r²SCAN, with Bader's analysis of the density", "program": "our DFT code", "known_error": "In our tests on over 100 crystals, our DFT code's and VASP's mean charges of an element differed by 0.01 e in the median, and by about 0.3 e at most, in perchlorates, where our DFT code's match a calculation with all the electrons."}, "notes": ["Sites are numbered by element in the order of the structure's list, and are given only where an element's atoms differ by 0.05 e or more.", "A Bader charge is not an oxidation state: in a salt it's usually smaller, and in an alloy it also counts how the atoms share the space.", "Our own script averages the atoms' charges, and gives any maximum of the density on a bond between two like atoms of a non-metal or metalloid to those atoms.", "Electrons between the atoms, as in an electride, count as an atom's unless the density has a maximum there.", "The values leave out spin–orbit coupling."], "caution": "The crystal's structure or ground state is in some doubt; see the notes after the results.", "values": {"mean_charges_e": {"Y": 1.24, "Ir": -3.74, "Au": -3.09}, "charges_of_unlike_sites_e": {"Y1": 0.96, "Y2": 1.45, "Y3": 1.28, "Y4": 1.27}, "mean_basin_volumes_Å3": {"Y": 20.5, "Ir": 46.2, "Au": 42.2}}, "structure": {"cell": {"a": 17.571, "b": 5.128, "c": 6.804, "beta": 106.33}, "sites": [["Y", "4i", 0.0891, 0, 0.4331], ["Y", "4i", 0.162, 0, 0.9677], ["Y", "4i", 0.2975, 0, 0.6834], ["Y", "4i", 0.4688, 0, 0.2061], ["Ir", "2a", 0, 0, 0], ["Au", "4i", 0.3134, 0, 0.2777]], "relaxed_in": "r²SCAN", "starting_structure": "a calculated one from the Alexandria database"}, "ground_state": {"method": "r²SCAN", "program": "our DFT code", "energy_above_hull_meV_per_atom": 46, "magnetic_order": "antiferromagnetic", "kind_of_order_is_decided_in_this_method": false}, "notes_on_the_results": {"notes": ["The remaining notes are on the crystal's structure and ground state.", "The magnetic order is undecided, since the lowest states are too close to rank with confidence. Only some starts reach its moments, and DFT often gives such a metal moments that the real one lacks, so this one's may not be real."]}, "run_times": {"this_property": ["Our DFT code, r²SCAN single point with Bader charges, 2 runs (22 atoms, 192 k-points, spin-polarised): 4.4 to 4.5 min each on 16 vCPUs (AMD EPYC)."]}}